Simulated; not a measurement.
{"formula": "ZnO2", "space_group": "Pa-3", "property": "elastic stiffness", "method": {"name": "r²SCAN, from the stresses under strains of about 1% with the atoms relaxed, at 0 K", "program": "dft", "known_error": "In our tests of r²SCAN on semiconductors and insulators without moments, the bulk modulus was typically 6% from the measured one (167 crystals), and the shear modulus 4%, mostly too high (57)."}, "notes": ["The constants are the independent ones, in Voigt's notation.", "The first three moduli are a polycrystal's, as Hill's means of Reuss's and Voigt's bounds, and they give the sound speeds and the Debye temperature. The hydrostatic bulk modulus is a single crystal's, in the limit of zero pressure. The minimum conductivity is Cahill's estimate of what vibrations alone would carry in the same solid fully disordered, at high temperature, and isn't the crystal's.", "An elastically stable crystal can still have unstable vibrations.", "The remaining notes are on the crystal's structure and ground state.", "The gap in r²SCAN is typically 20 to 30% too narrow, by our tests."], "caution": "The crystal's structure or ground state is in some doubt; see the notes after the results.", "structure": {"cell": {"a": 4.873}, "sites": [["Zn", "4a", 0, 0, 0], ["O", "8c", 0.4122, 0.4122, 0.4122]], "relaxed_in": "r²SCAN", "starting_structure": "a calculated one from the Materials Project"}, "values": {"bulk_modulus_GPa": 164, "shear_modulus_GPa": 71.8, "young_modulus_GPa": 188, "poisson_ratio": 0.31, "elastically_stable": true, "elastic_constants_GPa": {"C11": 257, "C12": 118, "C44": 73.5}, "density_g_per_cm3": 5.59, "hydrostatic_bulk_modulus_GPa": 164, "bulk_modulus_bounds_GPa": [164, 164], "shear_modulus_bounds_GPa": [71.8, 71.9], "universal_anisotropy_index": 0.0, "bulk_over_shear_modulus": 2.29, "young_moduli_along_x_y_z_GPa": [183, 183, 183], "linear_compressibilities_along_x_y_z_per_TPa": [2.03, 2.03, 2.03], "longitudinal_sound_speed_km_per_s": 6.82, "transverse_sound_speed_km_per_s": 3.58, "mean_sound_speed_km_per_s": 4.01, "debye_temperature_K": 561, "minimum_lattice_thermal_conductivity_W_per_m_K": 1.7}, "measured": ["Measured on ZnO2 (Pa-3): bulk modulus 174 GPa (nanostructure, compression to 36 GPa at room temperature).", "Measured: density 5.5 g/cm³ (298 K)."], "ground_state": {"method": "r²SCAN", "program": "dft", "energy_above_hull_meV_per_atom": 213, "magnetic_order": "none"}, "notes_on_the_results": {"notes": ["The remaining notes are on the crystal's structure and ground state.", "Learned potentials relaxed some other structures of this formula and put them higher, and DFT didn't calculate them, so one may still be lower."]}, "run_times": {"this_property": ["r²SCAN relaxation in a fixed cell for the elastic constants, 2 runs (12 atoms, 250 k-points, 4 steps): 24 to 25 s each on 16 vCPUs (AMD EPYC)."]}}